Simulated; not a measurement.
{"formula": "C12H11ClN2O", "space_group": "P2_1", "property": "electric field gradients and quadrupole couplings", "method": {"name": "r²SCAN+rVV10", "program": "dft", "known_error": "In our tests on 74 crystals, 83 quadrupole couplings of various elements lay typically 10% from the measured ones, and within 25% four times in five, though small ones can be far off."}, "notes": ["The gradients are for atoms at rest. Vzz is the tensor's principal value of largest size. A coupling is the size of eQVzz/h, for the isotope's tabulated quadrupole moment Q (Stone, IAEA, INDC(NDS)-0833, 2021). A site's number counts its element's sites in the structure's order.", "Our tests had no ²H, and no ¹⁴N in a molecule. Where water or a CH₃, NH₃ or NH₄ group turns, a measured coupling is an average, and can be far smaller.", "The remaining notes are on the crystal's structure and ground state.", "In a crystal of molecules, the gap in r²SCAN+rVV10 was typically 35 to 45% narrower than by G₀W₀ in our tests."], "caution": "Some of these results are doubtful; see the notes after them.", "structure": {"cell": {"a": 6.887, "b": 6.885, "c": 11.138, "beta": 97.41}, "sites": [["C", "2a", 0.0323, -0.001, 0.1711], ["C", "2a", 0.0094, 0.7007, 0.8521], ["C", "2a", 0.065, 0.3401, 0.3977], ["C", "2a", 0.1472, 0.3495, 0.1813], ["C", "2a", 0.1107, 0.373, 0.5212], ["C", "2a", 0.197, 0.3825, 0.3161], ["C", "2a", 0.2305, 0.9308, 0.2238], ["C", "2a", 0.1915, 0.7519, 0.9059], ["C", "2a", 0.2901, 0.4546, 0.5661], ["C", "2a", 0.3776, 0.4611, 0.3645], ["C", "2a", 0.3381, 0.6062, 0.9347], ["C", "2a", 0.424, 0.5, 0.4873], ["H", "2a", 0.0063, 0.3339, 0.5821], ["H", "2a", 0.0766, 0.7794, 0.6365], ["H", "2a", 0.1008, 0.4879, 0.138], ["H", "2a", 0.2277, 0.7751, 0.2394], ["H", "2a", 0.2801, 0.305, 0.1444], ["H", "2a", 0.2314, 0.9013, 0.9279], ["H", "2a", 0.279, 1.0036, 0.3094], ["H", "2a", 0.3377, 0.9632, 0.1621], ["H", "2a", 0.3275, 0.4807, 0.6623], ["H", "2a", 0.3739, 0.3101, 0.9367], ["H", "2a", 0.4351, 1.064, 0.4811], ["O", "2a", 0.4886, 0.1317, 0.0189], ["N", "2a", 0.1001, 0.3638, 0.8568], ["N", "2a", 0.2778, 0.4207, 0.9057], ["Cl", "2a", 0.4466, 1.0125, 0.7298]], "relaxed_in": "r²SCAN+rVV10", "starting_structure": "a measured one from the Crystallography Open Database"}, "values": {"sites": {"C1": {"Vzz_1e21_V_per_m2": 2.22, "asymmetry": 0.58}, "C2": {"Vzz_1e21_V_per_m2": 3.52, "asymmetry": 0.3}, "C3": {"Vzz_1e21_V_per_m2": 2.84, "asymmetry": 0.18}, "C4": {"Vzz_1e21_V_per_m2": -1.12, "asymmetry": 0.9}, "C5": {"Vzz_1e21_V_per_m2": 2.93, "asymmetry": 0.09}, "C6": {"Vzz_1e21_V_per_m2": 2.2, "asymmetry": 0.5}, "C7": {"Vzz_1e21_V_per_m2": 0.97, "asymmetry": 0.47}, "C8": {"Vzz_1e21_V_per_m2": 2.77, "asymmetry": 0.29}, "C9": {"Vzz_1e21_V_per_m2": 2.86, "asymmetry": 0.15}, "C10": {"Vzz_1e21_V_per_m2": -3.37, "asymmetry": 0.84}, "C11": {"Vzz_1e21_V_per_m2": 2.8, "asymmetry": 0.87}, "C12": {"Vzz_1e21_V_per_m2": 2.54, "asymmetry": 0.29}, "H1": {"Vzz_1e21_V_per_m2": 2.89, "asymmetry": 0.06, "isotope": "2H", "quadrupole_coupling_size_MHz": 0.2, "highest_NQR_line_MHz": 0.153}, "H2": {"Vzz_1e21_V_per_m2": 2.86, "asymmetry": 0.07, "isotope": "2H", "quadrupole_coupling_size_MHz": 0.198, "highest_NQR_line_MHz": 0.152}, "H3": {"Vzz_1e21_V_per_m2": 2.64, "asymmetry": 0.05, "isotope": "2H", "quadrupole_coupling_size_MHz": 0.182, "highest_NQR_line_MHz": 0.139}, "H4": {"Vzz_1e21_V_per_m2": 2.86, "asymmetry": 0.03, "isotope": "2H", "quadrupole_coupling_size_MHz": 0.198, "highest_NQR_line_MHz": 0.15}, "H5": {"Vzz_1e21_V_per_m2": 2.6, "asymmetry": 0.03, "isotope": "2H", "quadrupole_coupling_size_MHz": 0.18, "highest_NQR_line_MHz": 0.136}, "H6": {"Vzz_1e21_V_per_m2": 2.77, "asymmetry": 0.04, "isotope": "2H", "quadrupole_coupling_size_MHz": 0.191, "highest_NQR_line_MHz": 0.146}, "H7": {"Vzz_1e21_V_per_m2": 2.83, "asymmetry": 0.03, "isotope": "2H", "quadrupole_coupling_size_MHz": 0.196, "highest_NQR_line_MHz": 0.148}, "H8": {"Vzz_1e21_V_per_m2": 2.68, "asymmetry": 0.03, "isotope": "2H", "quadrupole_coupling_size_MHz": 0.186, "highest_NQR_line_MHz": 0.14}, "H9": {"Vzz_1e21_V_per_m2": 2.89, "asymmetry": 0.06, "isotope": "2H", "quadrupole_coupling_size_MHz": 0.2, "highest_NQR_line_MHz": 0.153}, "H10": {"Vzz_1e21_V_per_m2": 2.41, "asymmetry": 0.22, "isotope": "2H", "quadrupole_coupling_size_MHz": 0.166, "highest_NQR_line_MHz": 0.134}, "H11": {"Vzz_1e21_V_per_m2": 2.89, "asymmetry": 0.07, "isotope": "2H", "quadrupole_coupling_size_MHz": 0.199, "highest_NQR_line_MHz": 0.153}, "O": {"Vzz_1e21_V_per_m2": -12.9, "asymmetry": 0.79, "isotope": "17O", "quadrupole_coupling_size_MHz": 7.99, "highest_NQR_line_MHz": 2.19}, "N1": {"Vzz_1e21_V_per_m2": -10.7, "asymmetry": 0.23, "isotope": "14N", "quadrupole_coupling_size_MHz": 5.29, "highest_NQR_line_MHz": 4.27}, "N2": {"Vzz_1e21_V_per_m2": 5.87, "asymmetry": 0.66, "isotope": "14N", "quadrupole_coupling_size_MHz": 2.9, "highest_NQR_line_MHz": 2.66}, "Cl": {"Vzz_1e21_V_per_m2": 34.7, "asymmetry": 0.17, "Vzz_axis": "towards a neighbouring C", "isotope": "35Cl", "quadrupole_coupling_size_MHz": 68.6, "highest_NQR_line_MHz": 34.4}}}, "ground_state": {"method": "r²SCAN+rVV10", "program": "dft", "energy_above_hull_meV_per_atom": 252, "magnetic_order": "none"}, "notes_on_the_results": {"notes": ["By Löwdin's projections, Cl's p orbital along the axis of Vzz holds 1.28 electrons, and the two across it 1.93 each on average. These counts move charge from anions to cations, so they compare only between sites with like neighbours, and to about 0.03 electron. In our tests such counts followed large changes of a gradient, but not always those of about 10%.", "Where the asymmetry is near 1, Vzz's sign and axis say little.", "The remaining notes are on the crystal's structure and ground state.", "The crystal's relaxation moved far from the starting structure.", "Its volume ends 8% smaller than in the measured structure from which it began. The calculation leaves out thermal and zero-point expansion."]}, "run_times": {"this_property": ["r²SCAN+rVV10 single point with electric field gradients (54 atoms, 90 k-points): 22 s on 16 vCPUs (AMD EPYC).", "r²SCAN+rVV10 single point (54 atoms, 90 k-points): 35 s on 16 vCPUs (AMD EPYC).", "Together these used 15 vCPU-minutes."]}}